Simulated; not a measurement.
{"fragment": "HI", "formula": "HI", "covered_by": "PF3*, 4 in the cell, or 3.6 a nm²", "face": "Mo(110)", "about": "Part of a network of reactions for the thermal atomic layer deposition of Mo on itself. The slab was cut from the crystal at rev-vdW-DF2's lattice (a = 3.149 Å), and is 6.7 Å thick, with its lowest 50% of atoms held. In rev-vdW-DF2's tests of this slab with Cl, CO and an adatom, a finer k-mesh than the energies' moved an energy of adsorption by up to 0.03 eV (1.5%), a wider cell (where the site was the same) by 0.02 eV (0.8%), and more held layers by 0.02 eV (0.9%), where the percentages are of those energies' mean size. ", "method": "Plane-wave PAW DFT in our DFT code. rev-vdW-DF2 made the structures and vibrations, from starts that learned potentials proposed, and r²SCAN+rVV10, optB88-vdW and RPBE are single points on those structures. optB88-vdW is close kin to rev-vdW-DF2, so their agreement shows little. RPBE has no dispersion, so it binds large fragments too weakly, to the slab and to each other. A star marks what is adsorbed. Energies are electronic, with no zero-point energy unless they say so. PET-MAD ran with D3 dispersion. The slab is Mo64, with its lowest 32 atoms held, in a cell of 1.12 nm² by 22.5 Å, with a dipole correction. Its k-mesh is 2×2 shifted for structures and 3×3 for energies, which are extrapolated from a Gaussian smearing of 0.2 eV. Each energy had a search for lower electronic states. rev-vdW-DF2's also tested for a magnet, and the other methods have spin only where it found one. In a bond or a structure the slab's atoms are marked (s) and the layer's (l), and z is from the slab's highest atom under the layer alone. Atoms count as bonded within 1.22 times the sum of their covalent radii plus 0.1 Å, and hollows of different stacking aren't told apart. Wavenumbers are with the slab held still, so by the reduced mass the stretch of a bond to one of its atoms is too low, by up to about half where that atom is much the lighter. The layer is held still too, so the stretch of a heavy atom's bond to one of its light atoms can be several times too low. The layer's copies are spectators, and whatever the equation names is added to them. Every structure has that same count, which stay whole on the slab but are arranged anew, and its energy is taken against the layer alone, as its own search arranged it, which needn't be the lowest way. What is added can squeeze the spectators into the rest of a small cell, which can cost more than on a wide face at this coverage. Only a metal atom that is added, bare or in a complex, may bond to spectators, and not if one of its ligands is their like. Any other bond to one counts as another species, and so as another step. Whether such a layer would form, or last at a process's temperature, isn't tested here.", "the_layer_alone_in_rev-vdW-DF2": {"copies_by_their_bonds": {"P to 2 Mo": 4}}, "known_errors": ["Against 9 binding energies of H, O and small molecules on Ru, Rh and Ir, derived from measurements, the mean absolute error was 0.33 eV (29% of the mean size) in rev-vdW-DF2, 0.49 (43%) in r²SCAN+rVV10, 0.33 (29%) in optB88-vdW and 0.29 (25%) in RPBE. In rev-vdW-DF2, all of them were too strong. RPBE's error is mostly that of NH₃ and two alkanes, which it binds too weakly or not at all. In rev-vdW-DF2, 7 differences between them of over 0.2 eV (0.61 on average) were 25% off, and 100% had the right sign. So rev-vdW-DF2 missed our pass mark (0.2 eV and 25%, with differences under 50% off and 85% right in sign). Trends between faces are barely tested. No measured case had a halogen, a precursor or a large ligand, or was on Mo or a compound.", "That check is of clean faces. Among spectators only two values were checked, water's binding among O on Ru and CO's barrier to burning among O on Rh (with 0.44 of a layer, against the measured 0.5), and the mean absolute error was 0.18 eV (20% of the mean size) in rev-vdW-DF2, 0.33 (37%) in r²SCAN+rVV10, 0.18 (21%) in optB88-vdW and 0.27 (30%) in RPBE. These are too few for a pass.", "A lower arrangement may exist. A fragment that is no step's reactant has seldom had such a start.", "Of 161 random states and tops on covered faces, a search twice as long from another seed found one lower by over 0.1 eV for 29 (18%), by 1.12 eV at most, and only a higher one for 25. It found one for 1 of the 2 that had none.", "In 14 random cases with no spin in the narrower cells, VASP's r²SCAN+rVV10 gave the saddles' heights over their two ends within 0.008 eV of this program's on average (1.0% of their mean size), and 0.04 eV at worst."], "search": "The learned potential PET-MAD relaxed 72 starts, and then 32 changes to the lowest. Some were set aside, as it broke up (30 starts). Another learned potential relaxed the lowest again. DFT relaxed 5 of the proposed structures.", "reaction": "HI(g) → HI*", "its_energy_eV": {"covered": {"rev-vdW-DF2": -1.05, "r²SCAN+rVV10": -1.11, "optB88-vdW": -1.05, "RPBE": -0.34, "range": "0.77 eV, 87% of their mean size (0.06 eV without RPBE)", "signs": "agree"}}, "in_rev-vdW-DF2": {"bonded": "I to 2 Mo", "bonds_to_the_slab_Å": {"I1–Mo(s)": [2.84, 2.86]}, "own_bonds_Å": {"I1–H2": 1.69}, "bader_charge_e": 0.06, "bader_charges_e": {"I1": 0.1, "H2": -0.04}, "work_function_eV": {"the_layer_alone": 5.43, "with_it": 5.1}, "wavenumbers_cm-1": "49 65 101 352 438 1809", "to_the_nearest_spectators_Å": ["H2–F(l) 2.38", "I1–F(l) 3.54", "I1–F(l) 3.64"], "structure_Å": "I1 0.00 0.00 2.47; H2 0.04 1.53 3.19; Mo(s) -1.38 0.20 -0.03; Mo(s) 1.35 0.15 -0.03; F(l) -0.17 3.90 3.15; F(l) 0.02 -3.48 3.12; F(l) 2.67 2.28 3.40"}, "notes": ["So that value says nothing of the layer's effect, and isn't given."], "run_times": ["a search for a fragment's layers with the learned potential PET-MAD (100 atoms): 1,724 s on 16 vCPUs (AMD EPYC).", "anneals by molecular dynamics, and relaxations with a learned potential, and not DFT (80 atoms): 136 s on one shared H100.", "relaxations with a learned potential, and not DFT, 2 runs (80 to 82 atoms): 2 s each on one shared H100.", "rev-vdW-DF2 relaxation of a slab in our DFT code, 9 runs (80 to 82 atoms): 110 to 218 s each on 16 vCPUs (AMD EPYC, Intel Xeon).", "rev-vdW-DF2 single point on a slab in our DFT code, with a search for lower electronic states, 3 runs (80 to 82 atoms): 33 to 461 s each on 16 vCPUs (AMD EPYC, Intel Xeon).", "a search for a fragment's poses with the learned potential PET-MAD (66 atoms): 102 s on 16 vCPUs (AMD EPYC).", "a search for a fragment's poses among spectators with the learned potential PET-MAD (82 atoms): 589 s on 16 vCPUs (Intel Xeon).", "r²SCAN+rVV10 single point on a slab in our DFT code, with a search for lower electronic states, 2 runs (80 to 82 atoms): 118 to 255 s each on 16 vCPUs (AMD EPYC, Intel Xeon).", "optB88-vdW single point on a slab in our DFT code, with a search for lower electronic states, 2 runs (80 to 82 atoms): 39 to 66 s each on 16 vCPUs (AMD EPYC).", "RPBE single point on a slab in our DFT code, with a search for lower electronic states, 2 runs (80 to 82 atoms): 34 to 82 s each on 16 vCPUs (AMD EPYC, Intel Xeon).", "rev-vdW-DF2 force constants of an adsorbate by finite differences in our DFT code (82 atoms): 364 s on 16 vCPUs (Intel Xeon)."]}